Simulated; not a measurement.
{"series": "recombinative desorption, as the reaction changes (crystal: Ge; face: (001)-2×1; cover of the other sites: H; site: facing atoms of two dimer rows)", "what_changes": "the reaction", "about": "These values are gathered from the members' own records, and the series may have further members that aren't given here. A pair of members is compared in the methods that have both. The methods disagree on it if two put it in opposite orders, each by more than any stated margin, and it's otherwise too close to tell if one is within that margin. Signs are counted likewise. A percentage is null where the mean size is within the margin. Agreement between methods doesn't show that they're right.", "quantities": [{"quantity": "the barrier from the lowest earlier minimum on the surface to the saddle, in eV", "methods_and_checks": [{"for": ["Br* + H* → HBr(g), at facing atoms of two dimer rows (Ge–Br and Ge–H)", "Cl* + H* → HCl(g), at facing atoms of two dimer rows (Ge–Cl and Ge–H)", "I* + H* → HI(g), at facing atoms of two dimer rows (Ge–I and Ge–H)"], "about": "Plane-wave PAW DFT on slabs in the DFT code, with no zero-point terms. A learned potential proposed the structures, r²SCAN+rVV10 converged them, and any other method is a single point on those. This sort of step missed our check against measurements. Against 6 measured barriers to the desorption of H₂ from Si, Ge and diamond, and of HCl and HBr from Ge, with zero-point terms added and the lowest of our mechanisms for each, r²SCAN+rVV10 was off by 0.33 eV on average (15% of their mean size), and too high in 4. On the same structures the error was 0.34 eV (15%) in HSE06-D3(BJ), 0.43 eV (19%) in rev-vdW-DF2, 0.49 eV (21%) in RPBE. Of 8 differences over 0.3 eV between those cases, r²SCAN+rVV10 had the right sign in 8, and was off by 0.63 eV (39%) on average. Most of the references rest on desorption peaks with an assumed prefactor, and are uncertain by about 15%. The largest misses, on diamond, are each for one mechanism. RPBE has no dispersion term, so can put a state that dispersion binds, as it does a large adsorbed molecule, far too high. The methods' agreement is therefore also counted without it."}, {"for": ["CH₃* + H* → CH₄(g), at facing atoms of two dimer rows (Ge–CH₃ and Ge–H)", "F* + H* → HF(g), at facing atoms of two dimer rows (Ge–F and Ge–H)", "H* + H* → H₂(g), at facing atoms of two dimer rows (Ge–H and Ge–H)"], "about": "Plane-wave PAW DFT on slabs in the DFT code, with no zero-point terms. A learned potential proposed the structures, r²SCAN+rVV10 converged them, and any other method is a single point on those. This sort of step missed our check against measurements. Against 6 measured barriers to the desorption of H₂ from Si, Ge and diamond, and of HCl and HBr from Ge, with zero-point terms added and the lowest of our mechanisms for each, r²SCAN+rVV10 was off by 0.33 eV on average (15% of their mean size), and too high in 4. On the same structures the error was 0.34 eV (15%) in HSE06-D3(BJ), 0.43 eV (19%) in rev-vdW-DF2, 0.49 eV (21%) in RPBE. Of 8 differences over 0.3 eV between those cases, r²SCAN+rVV10 had the right sign in 8, and was off by 0.63 eV (39%) on average. Most of the references rest on desorption peaks with an assumed prefactor, and are uncertain by about 15%. The largest misses, on diamond, are each for one mechanism. RPBE has no dispersion term, so can put a state that dispersion binds, as it does a large adsorbed molecule, far too high. The methods' agreement is therefore also counted without it. A value “on a cluster” is a hybrid's on the slab, corrected to the named method on a cluster that is cut from it, and so isn't independent of that hybrid's."}], "members": [{"member": "Br* + H* → HBr(g), at facing atoms of two dimer rows (Ge–Br and Ge–H)", "note": "Its own record lists a doubt.", "r²SCAN+rVV10": 2.27, "HSE06-D3(BJ)": 2.29, "rev-vdW-DF2": 2.09, "RPBE": 2.11}, {"member": "CH₃* + H* → CH₄(g), at facing atoms of two dimer rows (Ge–CH₃ and Ge–H)", "r²SCAN+rVV10": 2.26, "HSE06-D3(BJ)": 2.41, "rev-vdW-DF2": 1.97, "RPBE": 2.15, "ωB97M-V on a cluster": 2.95}, {"member": "Cl* + H* → HCl(g), at facing atoms of two dimer rows (Ge–Cl and Ge–H)", "note": "The path rises with no saddle."}, {"member": "F* + H* → HF(g), at facing atoms of two dimer rows (Ge–F and Ge–H)", "note": "Its own record lists a doubt.", "r²SCAN+rVV10": 2.2, "HSE06-D3(BJ)": 2.26, "rev-vdW-DF2": 1.78, "RPBE": 1.87, "ωB97M-V on a cluster": 2.47}, {"member": "H* + H* → H₂(g), at facing atoms of two dimer rows (Ge–H and Ge–H)", "r²SCAN+rVV10": 2.13, "HSE06-D3(BJ)": 2.2, "rev-vdW-DF2": 1.7, "RPBE": 1.78, "ωB97M-V on a cluster": 2.73}, {"member": "I* + H* → HI(g), at facing atoms of two dimer rows (Ge–I and Ge–H)", "note": "The path rises with no saddle."}], "agreement": {"margin": 0.03, "all methods but RPBE and ωB97M-V on a cluster": {"on_each_member's_sign": {"agree": 4, "disagree": 0}, "on_each_pair's_order": {"agree": 4, "disagree": 1, "too_close_to_tell": 1}}, "all methods": {"on_each_member's_sign": {"agree": 4, "disagree": 0}, "on_each_pair's_order": {"agree": 3, "disagree": 2, "too_close_to_tell": 1}}, "HSE06-D3(BJ) against r²SCAN+rVV10": {"on_each_member's_sign": {"agree": 4, "disagree": 0}, "on_each_pair's_order": {"agree": 4, "disagree": 0, "too_close_to_tell": 2}, "mean_difference": 0.075, "mean_absolute_difference_as_percent_of_the_mean_size": 3.4, "mean_absolute_difference_in_changes_between_members_as_percent_of_their_mean_size": 83.3}, "rev-vdW-DF2 against r²SCAN+rVV10": {"on_each_member's_sign": {"agree": 4, "disagree": 0}, "on_each_pair's_order": {"agree": 5, "disagree": 0, "too_close_to_tell": 1}, "mean_difference": -0.33, "mean_absolute_difference_as_percent_of_the_mean_size": 14.9, "mean_absolute_difference_in_changes_between_members_as_percent_of_their_mean_size": 183.3}, "RPBE against r²SCAN+rVV10": {"on_each_member's_sign": {"agree": 4, "disagree": 0}, "on_each_pair's_order": {"agree": 5, "disagree": 0, "too_close_to_tell": 1}, "mean_difference": -0.237, "mean_absolute_difference_as_percent_of_the_mean_size": 10.7, "mean_absolute_difference_in_changes_between_members_as_percent_of_their_mean_size": 185.4}, "ωB97M-V on a cluster against r²SCAN+rVV10": {"on_each_member's_sign": {"agree": 3, "disagree": 0}, "on_each_pair's_order": {"agree": 2, "disagree": 1}, "mean_difference": 0.52, "mean_absolute_difference_as_percent_of_the_mean_size": 23.7, "mean_absolute_difference_in_changes_between_members_as_percent_of_their_mean_size": 323.1}}}, {"quantity": "the largest rise on the whole way from the reactants to the products, any desorption included, in eV", "methods_and_checks": [{"for": ["Br* + H* → HBr(g), at facing atoms of two dimer rows (Ge–Br and Ge–H)", "Cl* + H* → HCl(g), at facing atoms of two dimer rows (Ge–Cl and Ge–H)", "I* + H* → HI(g), at facing atoms of two dimer rows (Ge–I and Ge–H)"], "about": "Plane-wave PAW DFT on slabs in the DFT code, with no zero-point terms. A learned potential proposed the structures, r²SCAN+rVV10 converged them, and any other method is a single point on those. This sort of step missed our check against measurements. Against 6 measured barriers to the desorption of H₂ from Si, Ge and diamond, and of HCl and HBr from Ge, with zero-point terms added and the lowest of our mechanisms for each, r²SCAN+rVV10 was off by 0.33 eV on average (15% of their mean size), and too high in 4. On the same structures the error was 0.34 eV (15%) in HSE06-D3(BJ), 0.43 eV (19%) in rev-vdW-DF2, 0.49 eV (21%) in RPBE. Of 8 differences over 0.3 eV between those cases, r²SCAN+rVV10 had the right sign in 8, and was off by 0.63 eV (39%) on average. Most of the references rest on desorption peaks with an assumed prefactor, and are uncertain by about 15%. The largest misses, on diamond, are each for one mechanism. RPBE has no dispersion term, so can put a state that dispersion binds, as it does a large adsorbed molecule, far too high. The methods' agreement is therefore also counted without it."}, {"for": ["CH₃* + H* → CH₄(g), at facing atoms of two dimer rows (Ge–CH₃ and Ge–H)", "F* + H* → HF(g), at facing atoms of two dimer rows (Ge–F and Ge–H)", "H* + H* → H₂(g), at facing atoms of two dimer rows (Ge–H and Ge–H)"], "about": "Plane-wave PAW DFT on slabs in the DFT code, with no zero-point terms. A learned potential proposed the structures, r²SCAN+rVV10 converged them, and any other method is a single point on those. This sort of step missed our check against measurements. Against 6 measured barriers to the desorption of H₂ from Si, Ge and diamond, and of HCl and HBr from Ge, with zero-point terms added and the lowest of our mechanisms for each, r²SCAN+rVV10 was off by 0.33 eV on average (15% of their mean size), and too high in 4. On the same structures the error was 0.34 eV (15%) in HSE06-D3(BJ), 0.43 eV (19%) in rev-vdW-DF2, 0.49 eV (21%) in RPBE. Of 8 differences over 0.3 eV between those cases, r²SCAN+rVV10 had the right sign in 8, and was off by 0.63 eV (39%) on average. Most of the references rest on desorption peaks with an assumed prefactor, and are uncertain by about 15%. The largest misses, on diamond, are each for one mechanism. RPBE has no dispersion term, so can put a state that dispersion binds, as it does a large adsorbed molecule, far too high. The methods' agreement is therefore also counted without it. A value “on a cluster” is a hybrid's on the slab, corrected to the named method on a cluster that is cut from it, and so isn't independent of that hybrid's."}], "members": [{"member": "Br* + H* → HBr(g), at facing atoms of two dimer rows (Ge–Br and Ge–H)", "note": "Its own record lists a doubt.", "r²SCAN+rVV10": 2.58, "HSE06-D3(BJ)": 2.65, "rev-vdW-DF2": 2.38, "RPBE": 2.11}, {"member": "CH₃* + H* → CH₄(g), at facing atoms of two dimer rows (Ge–CH₃ and Ge–H)", "r²SCAN+rVV10": 2.26, "HSE06-D3(BJ)": 2.41, "rev-vdW-DF2": 1.97, "RPBE": 2.15, "ωB97M-V on a cluster": 2.95}, {"member": "Cl* + H* → HCl(g), at facing atoms of two dimer rows (Ge–Cl and Ge–H)", "note": "No saddle was found. Its own record lists a doubt.", "r²SCAN+rVV10": 2.39, "HSE06-D3(BJ)": 2.43, "rev-vdW-DF2": 2.19, "RPBE": 1.89}, {"member": "F* + H* → HF(g), at facing atoms of two dimer rows (Ge–F and Ge–H)", "note": "Its own record lists a doubt.", "r²SCAN+rVV10": 2.2, "HSE06-D3(BJ)": 2.26, "rev-vdW-DF2": 1.86, "RPBE": 1.87, "ωB97M-V on a cluster": 2.47}, {"member": "H* + H* → H₂(g), at facing atoms of two dimer rows (Ge–H and Ge–H)", "r²SCAN+rVV10": 2.13, "HSE06-D3(BJ)": 2.2, "rev-vdW-DF2": 1.7, "RPBE": 1.78, "ωB97M-V on a cluster": 2.73}, {"member": "I* + H* → HI(g), at facing atoms of two dimer rows (Ge–I and Ge–H)", "note": "No saddle was found.", "r²SCAN+rVV10": 2.71, "HSE06-D3(BJ)": 2.85, "rev-vdW-DF2": 2.5, "RPBE": 2.13}], "agreement": {"margin": 0.03, "all methods but RPBE and ωB97M-V on a cluster": {"on_each_member's_sign": {"agree": 6, "disagree": 0}, "on_each_pair's_order": {"agree": 14, "disagree": 0, "too_close_to_tell": 1}}, "all methods": {"on_each_member's_sign": {"agree": 6, "disagree": 0}, "on_each_pair's_order": {"agree": 9, "disagree": 3, "too_close_to_tell": 3}}, "HSE06-D3(BJ) against r²SCAN+rVV10": {"on_each_member's_sign": {"agree": 6, "disagree": 0}, "on_each_pair's_order": {"agree": 14, "disagree": 0, "too_close_to_tell": 1}, "mean_difference": 0.0883, "mean_absolute_difference_as_percent_of_the_mean_size": 3.7, "mean_absolute_difference_in_changes_between_members_as_percent_of_their_mean_size": 18.9}, "rev-vdW-DF2 against r²SCAN+rVV10": {"on_each_member's_sign": {"agree": 6, "disagree": 0}, "on_each_pair's_order": {"agree": 15, "disagree": 0}, "mean_difference": -0.278, "mean_absolute_difference_as_percent_of_the_mean_size": 11.7, "mean_absolute_difference_in_changes_between_members_as_percent_of_their_mean_size": 39.6}, "RPBE against r²SCAN+rVV10": {"on_each_member's_sign": {"agree": 6, "disagree": 0}, "on_each_pair's_order": {"agree": 10, "disagree": 2, "too_close_to_tell": 3}, "mean_difference": -0.39, "mean_absolute_difference_as_percent_of_the_mean_size": 16.4, "mean_absolute_difference_in_changes_between_members_as_percent_of_their_mean_size": 71.5}, "ωB97M-V on a cluster against r²SCAN+rVV10": {"on_each_member's_sign": {"agree": 3, "disagree": 0}, "on_each_pair's_order": {"agree": 2, "disagree": 1}, "mean_difference": 0.52, "mean_absolute_difference_as_percent_of_the_mean_size": 23.7, "mean_absolute_difference_in_changes_between_members_as_percent_of_their_mean_size": 323.1}}}, {"quantity": "the reaction energy, in eV", "methods_and_checks": [{"for": ["Br* + H* → HBr(g), at facing atoms of two dimer rows (Ge–Br and Ge–H)", "Cl* + H* → HCl(g), at facing atoms of two dimer rows (Ge–Cl and Ge–H)", "I* + H* → HI(g), at facing atoms of two dimer rows (Ge–I and Ge–H)"], "about": "Plane-wave PAW DFT on slabs in the DFT code, with no zero-point terms. A learned potential proposed the structures, r²SCAN+rVV10 converged them, and any other method is a single point on those. This sort of step missed our check against measurements. Against 6 measured barriers to the desorption of H₂ from Si, Ge and diamond, and of HCl and HBr from Ge, with zero-point terms added and the lowest of our mechanisms for each, r²SCAN+rVV10 was off by 0.33 eV on average (15% of their mean size), and too high in 4. On the same structures the error was 0.34 eV (15%) in HSE06-D3(BJ), 0.43 eV (19%) in rev-vdW-DF2, 0.49 eV (21%) in RPBE. Of 8 differences over 0.3 eV between those cases, r²SCAN+rVV10 had the right sign in 8, and was off by 0.63 eV (39%) on average. Most of the references rest on desorption peaks with an assumed prefactor, and are uncertain by about 15%. The largest misses, on diamond, are each for one mechanism. RPBE has no dispersion term, so can put a state that dispersion binds, as it does a large adsorbed molecule, far too high. The methods' agreement is therefore also counted without it."}, {"for": ["CH₃* + H* → CH₄(g), at facing atoms of two dimer rows (Ge–CH₃ and Ge–H)", "F* + H* → HF(g), at facing atoms of two dimer rows (Ge–F and Ge–H)", "H* + H* → H₂(g), at facing atoms of two dimer rows (Ge–H and Ge–H)"], "about": "Plane-wave PAW DFT on slabs in the DFT code, with no zero-point terms. A learned potential proposed the structures, r²SCAN+rVV10 converged them, and any other method is a single point on those. This sort of step missed our check against measurements. Against 6 measured barriers to the desorption of H₂ from Si, Ge and diamond, and of HCl and HBr from Ge, with zero-point terms added and the lowest of our mechanisms for each, r²SCAN+rVV10 was off by 0.33 eV on average (15% of their mean size), and too high in 4. On the same structures the error was 0.34 eV (15%) in HSE06-D3(BJ), 0.43 eV (19%) in rev-vdW-DF2, 0.49 eV (21%) in RPBE. Of 8 differences over 0.3 eV between those cases, r²SCAN+rVV10 had the right sign in 8, and was off by 0.63 eV (39%) on average. Most of the references rest on desorption peaks with an assumed prefactor, and are uncertain by about 15%. The largest misses, on diamond, are each for one mechanism. RPBE has no dispersion term, so can put a state that dispersion binds, as it does a large adsorbed molecule, far too high. The methods' agreement is therefore also counted without it. A value “on a cluster” is a hybrid's on the slab, corrected to the named method on a cluster that is cut from it, and so isn't independent of that hybrid's."}], "members": [{"member": "Br* + H* → HBr(g), at facing atoms of two dimer rows (Ge–Br and Ge–H)", "note": "Its own record lists a doubt.", "r²SCAN+rVV10": 2.58, "HSE06-D3(BJ)": 2.65, "rev-vdW-DF2": 2.38, "RPBE": 2.06}, {"member": "CH₃* + H* → CH₄(g), at facing atoms of two dimer rows (Ge–CH₃ and Ge–H)", "r²SCAN+rVV10": 1.33, "HSE06-D3(BJ)": 1.39, "rev-vdW-DF2": 1.16, "RPBE": 0.84}, {"member": "Cl* + H* → HCl(g), at facing atoms of two dimer rows (Ge–Cl and Ge–H)", "note": "Its own record lists a doubt.", "r²SCAN+rVV10": 2.39, "HSE06-D3(BJ)": 2.43, "rev-vdW-DF2": 2.19, "RPBE": 1.89}, {"member": "F* + H* → HF(g), at facing atoms of two dimer rows (Ge–F and Ge–H)", "note": "Its own record lists a doubt.", "r²SCAN+rVV10": 2.08, "HSE06-D3(BJ)": 1.97, "rev-vdW-DF2": 1.86, "RPBE": 1.64}, {"member": "H* + H* → H₂(g), at facing atoms of two dimer rows (Ge–H and Ge–H)", "r²SCAN+rVV10": 1.68, "HSE06-D3(BJ)": 1.74, "rev-vdW-DF2": 1.46, "RPBE": 1.33}, {"member": "I* + H* → HI(g), at facing atoms of two dimer rows (Ge–I and Ge–H)", "r²SCAN+rVV10": 2.71, "HSE06-D3(BJ)": 2.85, "rev-vdW-DF2": 2.5, "RPBE": 2.13}], "agreement": {"margin": 0.03, "all methods but RPBE": {"on_each_member's_sign": {"agree": 6, "disagree": 0}, "on_each_pair's_order": {"agree": 15, "disagree": 0}}, "all methods": {"on_each_member's_sign": {"agree": 6, "disagree": 0}, "on_each_pair's_order": {"agree": 15, "disagree": 0}}, "HSE06-D3(BJ) against r²SCAN+rVV10": {"on_each_member's_sign": {"agree": 6, "disagree": 0}, "on_each_pair's_order": {"agree": 15, "disagree": 0}, "mean_difference": 0.0433, "mean_absolute_difference_as_percent_of_the_mean_size": 3.8, "mean_absolute_difference_in_changes_between_members_as_percent_of_their_mean_size": 13.5}, "rev-vdW-DF2 against r²SCAN+rVV10": {"on_each_member's_sign": {"agree": 6, "disagree": 0}, "on_each_pair's_order": {"agree": 15, "disagree": 0}, "mean_difference": -0.203, "mean_absolute_difference_as_percent_of_the_mean_size": 9.6, "mean_absolute_difference_in_changes_between_members_as_percent_of_their_mean_size": 3.2}, "RPBE against r²SCAN+rVV10": {"on_each_member's_sign": {"agree": 6, "disagree": 0}, "on_each_pair's_order": {"agree": 15, "disagree": 0}, "mean_difference": -0.48, "mean_absolute_difference_as_percent_of_the_mean_size": 22.6, "mean_absolute_difference_in_changes_between_members_as_percent_of_their_mean_size": 14.1}}}]}